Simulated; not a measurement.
{"formula": "AlOCl", "space_group": "Pmmn", "property": "one free layer's structure and bands, and the energy to peel it off the crystal", "method": {"name": "r²SCAN+rVV10, with HSE06 for the gap that is marked so", "program": "dft", "known_error": "In our tests its exfoliation energies lay within the wide scatter of measurements for three crystals and 35% under the one measurement for a fourth, the gaps of 11 monolayers were on average a fifth narrower than tunnelling spectra give on a substrate (which itself narrows them), and the ionisation energies of three dichalcogenides were within 0.15 eV of the usual values on a substrate, so that with the narrow gaps their affinities came out 0.4 to 0.6 eV too large, while wide-gap BN's ionisation energy was 1.5 eV too small. Those tests were all without HSE06."}, "notes": ["X lies along the layer's a, and Y along its b.", "The layer's values leave out spin–orbit coupling.", "The shortest contact between the crystal's layers is Cl–Cl.", "The layer was relaxed with about 14 Å of vacuum between its images, keeping its symmetry, and wasn't tested for distortions or unstable vibrations. Its cell is converged to about 0.3% by its stress, with any steps made between relaxations in fixed cells.", "The space group and the ground state are the bulk crystal's, as are the sizes of the errors in the later notes, though their warnings about the method hold for the layer too.", "The remaining notes are on the crystal's structure and ground state.", "The gap in r²SCAN+rVV10 is typically 20 to 30% too narrow, by our tests."], "caution": "Some of these results are doubtful; see the notes after them.", "values": {"exfoliation_energy_meV_per_Å2": 14.8, "exfoliation_energy_meV_per_atom": 28, "layer_band_gap_eV": 6.85, "layer_gap_is_direct": false, "layer_least_direct_gap_eV": 7.14, "layer_valence_top_at": "a point 0.9 of the way from Γ to X", "layer_conduction_bottom_at": "Γ", "layer_band_gap_hse06_eV": 7.49, "layer_ionisation_energy_eV": 8.23, "layer_electron_affinity_eV": 1.38, "layer_magnetic_order": "none", "layer_thickness_between_outermost_nuclei_Å": 4.99, "layer_strain_when_freed_percent": 0.0, "layer_spacing_in_the_crystal_Å": 7.79, "shortest_contact_between_layers_Å": 3.68}, "structure": {"free_layer": {"layer_group_in_its_standard_setting": "pmmn", "cell": {"a": 3.142, "b": 3.612, "gamma": 90.0}, "columns": ["element", "x", "y", "height_Å"], "atoms": [["Al", 0.75, 0.75, -0.822], ["Al", 0.25, 0.25, 0.822], ["O", 0.75, 0.25, -0.386], ["O", 0.25, 0.75, 0.386], ["Cl", 0.25, 0.75, -2.494], ["Cl", 0.75, 0.25, 2.494]], "relaxed_in": "r²SCAN+rVV10"}, "bulk_crystal": {"origin_choice": 2, "cell": {"a": 3.142, "b": 3.612, "c": 7.787}, "sites": [["Al", "2a", 0.25, 0.25, 0.1056], ["O", "2b", 0.25, 0.75, 0.0496], ["Cl", "2b", 0.25, 0.75, 0.6797]], "relaxed_in": "r²SCAN+rVV10", "starting_structure": "a calculated one from the Materials Project"}}, "ground_state": {"method": "r²SCAN+rVV10", "program": "dft", "energy_above_hull_meV_per_atom": 5, "magnetic_order": "none"}, "notes_on_the_results": {"notes": ["Where the edges lie is less sure than the gap, since other valleys may come close.", "In HSE06, by the DFT code, at the same positions and without spin–orbit coupling, the layer's gap is 7.49 eV, indirect by 0.20 eV. The crystal's gap in HSE06 is 7.42 eV.", "The lowest empty level lies so near the vacuum's that it may be a diffuse state, which spreads out from the layer's faces. Its depth, and so the gap and the affinity, can depend much on the functional.", "The remaining notes are on the crystal's structure and ground state.", "An estimate puts this formula's other structure higher. It rests on a stored DFT result in the DFT code's r²SCAN, shifted by a fit to the scale of the DFT code's r²SCAN+rVV10. Only the shift depends on a structure that a learned potential relaxed."]}, "run_times": {"this_property": ["r²SCAN+rVV10 single point, 4 runs (6 atoms): from 6 s to 9 s (both of those: 224 k-points) on 4 vCPUs (AMD EPYC), summing to 30 s.", "r²SCAN+rVV10 relaxation in a fixed cell, 3 runs (6 atoms, 56 k-points, cell with vacuum): from 8 s (2 steps) to 11 s (5 steps) on 4 vCPUs (AMD EPYC), summing to 27 s.", "r²SCAN+rVV10 single point with band energies, 3 runs (6 atoms, 56 k-points, cell with vacuum): from 8 s (bands at 16 k-points) to 15 s (bands at 76 k-points) on 4 vCPUs (AMD EPYC), summing to 31 s.", "HSE06 single point with band energies, 2 runs (6 atoms): 7 s (64 k-points, bands at 2 k-points) and 8 s (30 k-points, bands at 5 k-points, cell with vacuum) on 16 vCPUs (AMD EPYC).", "Together these used 9.9 vCPU-minutes."]}}